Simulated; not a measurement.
{"formula": "ScMnPt6", "space_group": "P4/mmm", "property": "orbital make-up of the electronic states", "method": {"name": "r²SCAN, with Löwdin's projections of the states", "program": "our DFT code", "known_error": "In our tests on 61 crystals, our DFT code and VASP agreed within 0.05 eV on a centre and 1 point on a share nine times in ten, but another choice of orbitals often changes a share by 10 to 60% of itself, and typically moves a centre by 0.1 eV, or by 0.3 for an early metal's d and 0.7 for a metal's p."}, "notes": ["Our DFT code projects the states on free atoms' orbitals, made orthogonal by Löwdin's method, and our own script averages over energy, so counts and shares are approximate.", "A shell's centre is the mean energy of the middle 80% of its filled states, over all its element's atoms, and its marks are the means around their 10% and 90% points. Its count includes its share of the bonds, so a formally empty shell has one too.", "Energies are from the Fermi level, and states are counted down to −12 eV, or −17 for Sc 3d. A shell may have gaps between its marks, so its centre is a mean and needn't be a level. Weight in a distant band can pull a mark far out, and the centre too.", "Densities of states are of both spins, and are converged to about 5%, except beside narrow peaks and in dips. Those at the Fermi level are averaged over about 0.1 eV, so beside a steep edge they take in its tail.", "The rest of the states lies in shells that aren't named, such as most elements' outer s, or in no orbital, as between the atoms. Most metals' empty p shells aren't projected on, so their neighbours' counts and shares take in part of that weight.", "The d shell of Sc is wide enough to take in part of the neighbours' states, so its weight in the filled states and at the Fermi level can be too high.", "These states are calculated without spin–orbit coupling, which would split Pt 5d.", "The remaining notes are on the crystal's structure and ground state.", "r²SCAN can give a metal moments that are too large, or that the real one lacks, and can choose the wrong order."], "structure": {"cell": {"a": 3.942, "c": 7.91}, "sites": [["Sc", "1a", 0, 0, 0], ["Mn", "1b", 0, 0, 0.5], ["Pt", "1c", 0.5, 0.5, 0], ["Pt", "1d", 0.5, 0.5, 0.5], ["Pt", "4i", 0, 0.5, 0.2541]], "relaxed_in": "r²SCAN", "starting_structure": "a calculated one from the Alexandria database"}, "values": {"filled_shells": {"Sc 3d": {"electrons_per_atom": 1.9, "centre_eV": -3.12, "lower_mark_eV": -5.9, "upper_mark_eV": -0.6}, "Mn 3d": {"electrons_per_atom": 5.5, "centre_eV": -2.88, "lower_mark_eV": -5.2, "upper_mark_eV": -1.0}, "Pt 5d": {"electrons_per_atom": 9.0, "centre_eV": -3.42, "lower_mark_eV": -5.7, "upper_mark_eV": -1.1}}, "states_at_the_fermi_level_per_eV_per_atom": 0.8, "mean_states_per_eV_per_atom_in_ranges_from_the_fermi_level": {"−1.5 to 0 eV": 0.92, "−0.3 to 0 eV": 0.79, "0 to 0.3 eV": 0.7, "0 to 1.5 eV": 0.26}, "shares_at_the_fermi_level_percent": {"Pt 5d": 80, "Sc 3d": 4, "Mn 3d": 4, "the rest": 12}, "states_at_the_fermi_level_per_eV_per_atom_of_its_element": {"Sc 3d": 0.27, "Mn 3d": 0.25, "Pt 5d": 0.85}}, "ground_state": {"method": "r²SCAN", "program": "our DFT code", "energy_above_hull_meV_per_atom": 7, "magnetic_order": "ferromagnetic"}, "notes_on_the_results": {"notes": ["Within 1.5 eV of the Fermi level the density of states, per eV and atom and averaged over about 0.1 eV, is highest (1.19) at −1.20 eV. Within 1.5 eV of the Fermi level it is lowest (0.077) at +0.90 eV."]}, "run_times": {"this_property": ["Our DFT code, r²SCAN single point with density of states (8 atoms, 405 k-points, 2,601-point k-mesh for the density of states, spin-polarised): 33 s on 16 vCPUs (AMD EPYC)."]}}